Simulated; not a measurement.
{"formula": "Sc10As3P3", "space_group": "P-62m", "property": "a calculation that gave no result", "of": {"calculation": "magnetocrystalline anisotropy", "settings": {"functional": "r2SCAN", "self-consistent": false}}, "method": {"name": "magnetocrystalline anisotropy, for the crystal as relaxed in r²SCAN", "program": "dft"}, "caution": "The crystal's structure or ground state is in some doubt; see the notes after the results.", "structure": {"cell": {"a": 7.829, "c": 5.628}, "sites": [["Sc", "3f", 0.2504, 0, 0], ["Sc", "3g", 0.7493, 0, 0.5], ["Sc", "4h", "1/3", "2/3", 0.2545], ["As", "3f", 0.614, 0, 0], ["P", "3g", 0.3823, 0, 0.5]], "relaxed_in": "r²SCAN", "starting_structure": "a calculated one from the Alexandria database"}, "ground_state": {"method": "r²SCAN", "program": "dft", "energy_above_hull_meV_per_atom": 22, "magnetic_order": "antiferromagnetic", "kind_of_order_is_decided_in_this_method": false}, "notes_on_the_results": {"notes": ["The anisotropy is not settled, since the spins' response to spin–orbit coupling could not be solved.", "The remaining notes are on the crystal's structure and ground state.", "The magnetic order is undecided, since the lowest states are too close to rank with confidence. DFT often gives a metal weak moments that the real one lacks, so this one's may not be real."]}, "run_times": {"this_calculation": ["r²SCAN single point with force-theorem magnetic anisotropy, stopped by an error (16 atoms, 175 k-points, spin-polarised): 85 s on 16 vCPUs (AMD EPYC)."]}}